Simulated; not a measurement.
{"formula": "LaVO4", "space_group": "I4_1/amd", "property": "effective masses", "method": {"name": "r²SCAN without spin–orbit coupling or phonons, as the bare bands' conductivity masses, averaged over each edge's carriers at 300 K", "program": "The DFT code and BoltzTraP2 26.3.1", "known_error": "In our tests against HSE06 with spin–orbit coupling, r²SCAN's mean masses were 8% off for the electrons of 12 semiconductors and 13% off for the holes of nine, which were mostly too light."}, "notes": ["A carrier's mass is the harmonic mean over directions.", "The distance to the next band is the least at one k-point, among the states within 0.1 eV of the edge.", "Coordinates of k are in the reciprocal axes of the conventional cell.", "The remaining notes are on the crystal's structure and ground state.", "In our tests on thirteen oxides of pentavalent V, the gap in r²SCAN was from 13% narrower than the measured one to 30% wider, and more often wider."], "values": {"electron_mass_mₑ": 1.3, "electron_masses_by_direction_mₑ": {"in the ab plane": 1.4, "along c": 1.1}, "electron_density_of_states_mass_mₑ": 1.3, "effective_density_of_conduction_states_at_300_K_per_cm3": 3.6e+19, "conduction_bottom_at": "Γ", "distance_to_the_next_conduction_band_eV": 0.63, "hole_mass_mₑ": 2.4, "hole_masses_by_direction_mₑ": {"in the ab plane": 2.1, "along c": 3.5}, "hole_density_of_states_mass_mₑ": 9.0, "effective_density_of_valence_states_at_300_K_per_cm3": 6.8e+20, "valence_top_at": "zone-boundary point k = (0.5, 0, 0.5)", "distance_to_the_next_valence_band_eV": 0.0}, "structure": {"origin_choice": 2, "cell": {"a": 7.468, "c": 6.542}, "sites": [["La", "4a", 0, 0.75, 0.125], ["V", "4b", 0, 0.25, 0.375], ["O", "16h", 0, 0.0731, 0.2087]], "relaxed_in": "r²SCAN", "starting_structure": "a calculated one from the Materials Project"}, "ground_state": {"method": "r²SCAN", "program": "dft", "energy_above_hull_meV_per_atom": 0, "magnetic_order": "none"}, "run_times": {"this_property": ["r²SCAN single point with band energies, 2 runs (12 atoms, 45 k-points): 5 s (bands at 40 k-points) and 5 s (bands at 64 k-points) on 4 vCPUs (AMD EPYC).", "r²SCAN single point with band energies, 4 runs (12 atoms, 45 k-points): from 5 s (bands at 256 k-points) to 13 s (bands at 320 k-points) on 16 vCPUs, summing to 34 s.", "BoltzTraP2, band interpolation and Boltzmann transport (12 atoms, 7 bands, 556 irreducible k-points): 35 s on 4 vCPUs (AMD EPYC).", "Together these used 12 vCPU-minutes."]}}